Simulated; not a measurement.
{"formula": "ZrSnBi", "space_group": "P4/nmm", "property": "plasma frequency and Fermi velocity", "method": {"name": "r²SCAN+rVV10", "program": "The DFT code and BoltzTraP2 26.3.1", "known_error": "In our tests on 28 metals, its plasma frequencies missed the measured ones by 13% in the median and were mostly too high, most of all in the magnets Fe and FeSn, at 1.7 and 2.6 times the measured."}, "notes": ["BoltzTraP2 interpolated the bands from 324 irreducible k-points. The sums over the Fermi surface are at 300 K, without spin–orbit coupling. The plasma frequency is Drude's, unscreened. All electrons are taken to have one mean free path λ, which isn't calculated. Correlations that make electrons heavier are left out."], "values": {"plasma_frequency_eV": 4.33, "rms_fermi_velocity_1e5_m_per_s": 6.85, "resistivity_times_mean_free_path_1e-16_ohm_m2": 18.8, "lowest_plasma_frequency_eV": 2.45, "highest_plasma_frequency_eV": 5.01, "resistivity_times_mean_free_path_along_best_axis_1e-16_ohm_m2": 14.2, "resistivity_times_mean_free_path_along_worst_axis_1e-16_ohm_m2": 54.2}, "structure": {"origin_choice": 2, "cell": {"a": 4.082, "c": 8.912}, "sites": [["Zr", "2c", 0.25, 0.25, 0.2599], ["Sn", "2a", 0.75, 0.25, 0], ["Bi", "2c", 0.25, 0.25, 0.6191]], "relaxed_in": "r²SCAN+rVV10", "starting_structure": "a calculated one from the Alexandria database"}, "ground_state": {"method": "r²SCAN+rVV10", "program": "dft", "energy_above_hull_meV_per_atom": 0, "magnetic_order": "none"}, "notes_on_the_results": {"notes": ["The plasma frequency is 5.01 eV in the ab plane and 2.45 along c, with a root mean square of 4.33. On their own k-mesh, these sums have 0.38 states per eV and atom at the Fermi level.", "The resistivity times λ is 14.2 × 10⁻¹⁶ Ω m² in the ab plane and 54.2 along c, with a harmonic mean of 18.8."]}, "run_times": {"this_property": ["r²SCAN+rVV10 single point with band energies, 2 runs (6 atoms, 294 k-points): 14 s (bands at 60 k-points) and 16 s (bands at 135 k-points) on 4 vCPUs (AMD EPYC).", "r²SCAN+rVV10 single point with band energies, 3 runs (6 atoms, 294 k-points): from 7 s (bands at 324 k-points) to 11 s (bands at 320 k-points) on 16 vCPUs (AMD EPYC), summing to 29 s.", "BoltzTraP2, band interpolation and Boltzmann transport, 3 runs (6 atoms, 4 bands): from 3 s (60 irreducible k-points) to 4 s (324 irreducible k-points) on 4 vCPUs (Intel Xeon), summing to 11 s.", "Together these used 10 vCPU-minutes."]}}